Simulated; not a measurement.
{"formula": "InTi4N2S", "space_group": "P-6m2", "property": "Bader charges", "method": {"name": "r²SCAN, with Bader's analysis of the density", "program": "our DFT code", "known_error": "In our tests on over 100 crystals, our DFT code's and VASP's mean charges of an element differed by 0.01 e in the median, and by about 0.3 e at most, in perchlorates, where our DFT code's match a calculation with all the electrons."}, "notes": ["Sites are numbered by element in the order of the structure's list, and are given only where an element's atoms differ by 0.05 e or more.", "A Bader charge is not an oxidation state: in a salt it's usually smaller, and in an alloy it also counts how the atoms share the space.", "Our own script averages the atoms' charges, and gives any maximum of the density on a bond between two like atoms of a non-metal or metalloid to those atoms.", "Electrons between the atoms, as in an electride, count as an atom's unless the density has a maximum there."], "structure": {"cell": {"a": 3.133, "c": 12.464}, "sites": [["In", "1a", 0, 0, 0], ["Ti", "2g", 0, 0, 0.3649], ["Ti", "2h", "1/3", "2/3", 0.1912], ["N", "2i", "2/3", "1/3", 0.274], ["S", "1d", "1/3", "2/3", 0.5]], "relaxed_in": "r²SCAN", "starting_structure": "a calculated one from the Open Quantum Materials Database"}, "values": {"mean_charges_e": {"In": -0.87, "Ti": 1.52, "N": -1.93, "S": -1.34}, "charges_of_unlike_sites_e": {"Ti1": 1.59, "Ti2": 1.44}, "mean_basin_volumes_Å3": {"In": 25.6, "Ti": 9.5, "N": 12.0, "S": 18.3}}, "ground_state": {"method": "r²SCAN", "program": "our DFT code", "energy_above_hull_meV_per_atom": 25, "magnetic_order": "none"}, "run_times": {"this_property": ["Our DFT code, r²SCAN single point with Bader charges (8 atoms, 1,024 k-points): 26 s on 4 vCPUs (AMD EPYC)."]}}